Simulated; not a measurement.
{"formula": "Hf2TiNi4Sb4", "space_group": "I-42m", "property": "elastic stiffness", "method": {"name": "r²SCAN, from the stresses under strains of about 1% with the atoms relaxed, at 0 K", "program": "dft", "known_error": "In our tests of r²SCAN on semiconductors and insulators without moments, the bulk modulus was typically 6% from the measured one (167 crystals), and the shear modulus 4%, mostly too high (57)."}, "notes": ["The constants are the independent ones, in Voigt's notation, with x along a and y in the plane of a and b.", "The first three moduli are a polycrystal's, as Hill's means of Reuss's and Voigt's bounds, and they give the sound speeds and the Debye temperature. The hydrostatic bulk modulus is a single crystal's, in the limit of zero pressure. The minimum conductivity is Cahill's estimate of what vibrations alone would carry in the same solid fully disordered, at high temperature, and isn't the crystal's.", "An elastically stable crystal can still have unstable vibrations.", "The values leave out spin–orbit coupling."], "caution": "The crystal's structure or ground state is in some doubt; see the notes after the results.", "structure": {"cell": {"a": 5.988, "c": 11.842}, "sites": [["Hf", "4d", 0, 0.5, 0.25], ["Ti", "2a", 0, 0, 0], ["Ni", "8i", 0.2344, 0.2344, 0.1264], ["Sb", "4c", 0, 0.5, 0], ["Sb", "4e", 0, 0, 0.2637]], "relaxed_in": "r²SCAN", "starting_structure": "a calculated one from the Open Quantum Materials Database"}, "values": {"bulk_modulus_GPa": 123, "shear_modulus_GPa": 71.2, "young_modulus_GPa": 179, "poisson_ratio": 0.26, "elastically_stable": true, "elastic_constants_GPa": {"C11": 222, "C12": 74.3, "C13": 71.8, "C33": 224, "C44": 66.8, "C66": 72.7}, "density_g_per_cm3": 8.81, "hydrostatic_bulk_modulus_GPa": 123, "bulk_modulus_bounds_GPa": [123, 123], "shear_modulus_bounds_GPa": [71.1, 71.3], "universal_anisotropy_index": 0.01, "bulk_over_shear_modulus": 1.72, "young_moduli_along_x_y_z_GPa": [186, 186, 189], "linear_compressibilities_along_x_y_z_per_TPa": [2.71, 2.71, 2.73], "longitudinal_sound_speed_km_per_s": 4.97, "transverse_sound_speed_km_per_s": 2.84, "mean_sound_speed_km_per_s": 3.16, "debye_temperature_K": 350, "minimum_lattice_thermal_conductivity_W_per_m_K": 0.82}, "ground_state": {"method": "r²SCAN", "program": "dft", "energy_above_hull_meV_per_atom": 9, "magnetic_order": "none"}, "notes_on_the_results": {"notes": ["The remaining notes are on the crystal's structure and ground state.", "Without spin–orbit coupling, a narrow gap in r²SCAN of a compound of Sb, Te, Hg or Tl can be too wide as well as too narrow."]}, "run_times": {"this_property": ["r²SCAN relaxation in a fixed cell for the elastic constants, 5 runs (11 atoms, 245 k-points): from 12 s (1 step) to 56 s (4 steps) on 16 vCPUs (AMD EPYC), summing to 3.3 min."]}}